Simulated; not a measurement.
{"formula": "Cr2Te3", "space_group": "P-31c", "property": "magnetic ground state among collinear orders", "method": {"name": "r²SCAN", "program": "dft", "known_error": "On metals of V to Ni other than oxides and halides in our tests, it told rightly whether a magnet has a net moment or is an antiferromagnet in 82 of 96, made strong magnets' net moments 14% too large on average, and gave moments to 13 of 22 that have no magnetic order. Its competing phases and elements may have used one too. Put on one zero, their energies agreed within 0.13 meV per atom in nine of ten, but about one magnetic run in fifty ended in another state."}, "notes": ["The moments are spins alone, and a site's is that within a sphere whose radius is about 0.4 of its atom's shortest bond.", "A label such as Cr1 counts that element's sites, in the structure's order.", "The values with spin–orbit coupling rest on a further run, with no atom moved and the spins started along c. All the others leave it out.", "The polarisation is averaged over about 0.1 eV.", "Moments that are too large can reverse the polarisation's sign, as they do in iron.", "In our tests r²SCAN made most magnetic metals' net moments too large, a few by over half. A weak moment can be several times too large, and even a large one may not be real.", "r²SCAN's large moments on Cr made several metals' volumes over 5% too large in our tests."], "caution": "Some of these results are doubtful; see the notes after them.", "structure": {"cell": {"a": 6.898, "c": 12.491}, "sites": [["Cr", "2b", 0, 0, 0], ["Cr", "2c", "1/3", "2/3", 0.25], ["Cr", "4f", "1/3", "2/3", -0.0086], ["Te", "12i", -0.0079, 0.3289, 0.6208]], "relaxed_in": "r²SCAN", "starting_structure": "a measured one from the Crystallography Open Database"}, "values": {"magnetic_order": "ferromagnetic", "kind_of_order_is_decided_in_this_method": true, "net_moment_μB_per_formula_unit": 6.05, "magnetisation_T": 0.55, "site_moments_μB": {"Cr1": 3.21, "Cr2": 3.36, "Cr3": 3.23, "Te": -0.21}, "spin_polarisation_at_fermi_level_percent": 77, "with_spin_orbit": {"sizes_of_spin_moments_μB": {"Cr": {"from": 3.22, "to": 3.38}, "Te": 0.2}, "net_spin_moment_μB_per_formula_unit": 6.12}, "without_it_on_the_same_k_points": {"sizes_of_spin_moments_μB": {"Cr": {"from": 3.21, "to": 3.36}, "Te": 0.21}, "net_spin_moment_μB_per_formula_unit": 6.07}, "list_of_orders": [{"order": "parallel spins", "energy_meV_per_magnetic_atom": 0}, {"order": "spins opposed in half of the Cr2–Cr3 pairs at 3.23 Å, none of the Cr1–Cr3 pairs at 3.98 Å, half of the Cr2–Cr3 pairs at 5.00 Å and half of the Cr1–Cr2 pairs at 5.06 Å", "energy_meV_per_magnetic_atom": 40}, {"order": "spins opposed in all of the Cr2–Cr3 pairs at 3.23 Å, none of the Cr1–Cr3 pairs at 3.98 Å, all of the Cr2–Cr3 pairs at 5.00 Å and all of the Cr1–Cr2 pairs at 5.06 Å", "energy_meV_per_magnetic_atom": 64}]}, "measured": ["The measured magnetic order is ferromagnetic, at 2 K, from magnetisation curves, on a single crystal (Goswami et al., ACS Applied Electronic Materials, 2024).", "The measured net moment is 4 μB per formula unit, from magnetisation measurements (quoted by Yaji et al., arXiv:cond-mat/0301117, 2003).", "The measured ordered moment of its Cr atoms is 2.78 μB, the largest of three Cr sites, by neutron scattering, on a single crystal (quoted by Zhong et al., Nature Communications, 2023).", "A real order can be non-collinear, or repeat over a longer distance than any of the few arrangements that are calculated.", "A measured moment includes the orbital part, which a calculation without spin–orbit coupling leaves out.", "An ordered moment that is measured by neutrons includes the orbital part, and in an antiferromagnet is lowered by zero-point fluctuations of the spins, while a calculated one is the spin within a sphere.", "Measured: net moment 0.8 μB/atom (from magnetisation measurements)."], "ground_state": {"method": "r²SCAN", "program": "dft", "energy_above_hull_meV_per_atom": 0}, "notes_on_the_results": {"notes": ["By their coarse meshes of k-points, the list's energies can be several meV off.", "Its volume ends 6% larger than in the measured structure from which it began, which is beyond the usual error.", "This is the lowest state found from 13 collinear starts. The list's distances and energies, per Cr, are from rougher runs with fewer k-points, on the structure relaxed from parallel spins. With the two compared states relaxed and with the full k-points, the best other state lies 34 meV per Cr higher. The list leaves out further states, from +65 up."]}}